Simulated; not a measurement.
{"formula": "Cs2UO4", "space_group": "I4/mmm", "property": "spin–orbit splittings at the band edges", "method": {"name": "r²SCAN with spin–orbit coupling", "program": "dft", "known_error": "In our tests on 11 semiconductors with no atom heavier than tellurium, r²SCAN's split-off energies were typically 5% under the measured ones (in Carrier and Wei, arXiv:cond-mat/0403409), while its gaps are usually too narrow, and its spin splittings have had only one test against measurement (Sakano et al., arXiv:1205.3005)."}, "notes": ["The bands, and so the gap, were made self-consistent with spin–orbit coupling, with no atom moved.", "The crystal has an inversion, which with time reversal keeps every level twofold, so no band's spins are split.", "Coordinates of k are in the reciprocal axes of the conventional cell.", "The remaining notes are on the crystal's structure and ground state.", "Where empty 5f levels set the gap, that in r²SCAN can be far narrower than a hybrid functional's, and we haven't tested it against measurement.", "With spin–orbit coupling a gap in r²SCAN is usually too narrow, so it needn't be nearer the real one than the gap without."], "structure": {"cell": {"a": 4.404, "c": 14.974}, "sites": [["Cs", "4e", 0, 0, 0.3445], ["U", "2a", 0, 0, 0], ["O", "4c", 0, 0.5, 0], ["O", "4e", 0, 0, 0.1284]], "relaxed_in": "r²SCAN", "starting_structure": "a calculated one from the Materials Project"}, "values": {"r²SCAN_gap_without_the_coupling_eV": 2.06, "r²SCAN_gap_with_the_coupling_eV": 1.54, "valence_top_at": "zone-boundary point k = (0, 0, 1)", "conduction_bottom_at": "near k = (0.5, 0.5, 0.02)", "valence_spin_splitting_meV": 0, "valence_spin_splitting_coefficient_α_eV_Å": 0, "conduction_spin_splitting_meV": 0, "conduction_spin_splitting_coefficient_α_eV_Å": 0}, "ground_state": {"method": "r²SCAN", "program": "dft", "energy_above_hull_meV_per_atom": 0, "magnetic_order": "none"}, "notes_on_the_results": {"notes": ["Without the coupling, the valence edge at the zone-boundary point k = (0, 0, 1) has three levels within 378 meV. With it, the second pair of levels there lies 239 meV lower than the first, and the third 1.63 eV lower. The closest fit to one threefold level has a split-off energy of 1.48 eV. That doesn't count as a value, since levels so far apart may be unrelated, and fit by chance.", "Without the coupling, the conduction edge isn't a threefold level that lies clear of the other bands, so it gets no split-off energy."]}, "run_times": {"this_property": ["r²SCAN+SOC single point with band energies (7 atoms, 75 k-points, with a search for the band edges over many further k-points): 21 s on 16 vCPUs (AMD EPYC)."]}}